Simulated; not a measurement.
{"formula": "C30H30N6O4", "space_group": "P-1", "property": "relaxed structure and formation energy", "method": {"name": "r²SCAN+rVV10", "program": "dft", "known_error": "On molecular and organic crystals with hydrogen in our tests, none with a Hubbard U, it put 14 formation energies 0.1 eV per atom below their measured enthalpies, and made volumes 5% too small, on average. Its competing phases and elements may have used any of our builds. Put on one zero, their energies agreed within 0.13 meV per atom in nine of ten, but about one magnetic run in fifty ended in another state."}, "notes": ["The hull is built from a list of measured and predicted phases of these elements, in the same method. Most of those were relaxed by a learned potential and then loosely by DFT, which in a few left the potential's cell as it was.", "The formation energy leaves out zero-point energy, which matters with so much hydrogen, and in our tests those of compounds rich in N–H bonds lay 0.06 to 0.19 eV per atom below their measured enthalpies.", "The cohesive energy is relative to free atoms, and not to free molecules.", "An organic compound can lie far above the hull and still keep, since its bonds change only over high barriers.", "The groups are judged by their atoms' distances, and leave out bonds to metals.", "A label such as C1 counts that element's sites, in the structure's order.", "The formation energy is relative to graphite, H₂ molecules, O₂ molecules and N₂ molecules.", "Our list of phases has no other structure of this formula, so none was compared."], "caution": "Some of these results are doubtful; see the notes after them.", "values": {"formation_energy_eV_per_atom": -0.073, "energy_above_hull_meV_per_atom": 257, "cohesive_energy_eV_per_atom": 4.95, "band_gap_eV": 0.23, "gap_is_direct": false, "least_direct_gap_eV": 0.33, "density_g_per_cm3": 1.45, "volume_Å3_per_atom": 8.84, "magnetic_order": "none", "covalent_groups_of_non_metals_per_formula_unit": {"C18H26N2O4": 1, "C12H4N4": 1}, "dimensions_of_bonding": 0, "is_polar": false, "nearest_neighbours_Å": {"H–O": 0.97, "H–N": 1.02, "C–H": 1.08, "C–N": 1.16, "C–C": 1.36, "C–O": 1.43}, "neighbours": {"C1, C13 and C14": "3 C at 1.41 to 1.44 Å", "C2, C8 and C10": "2 H at 1.09 to 1.10 Å (108 to 109° apart), 1 O at 1.43 Å and 1 C at 1.50 to 1.51 Å (O–C–C 110 to 113°)", "C3": "1 N at 1.35 Å and 2 C at 1.40 and 1.44 Å", "C4": "2 H at 1.10 Å (108° apart), 1 N at 1.44 Å and 1 C at 1.51 Å (N–C–C 111°)", "C5, C6, C7, C11 and C12": "1 H at 1.08 Å and 2 C at 1.36 to 1.43 Å (C–C–C 120 to 121°)", "C9 and C15": "1 N at 1.16 Å and 1 C at 1.41 Å (N–C–C 178°)", "H1, H3, H4, H5, H6, H8, H9, H10, H11, H12, H13, H14 and H15": "1 C at 1.08 to 1.10 Å", "H2": "1 N at 1.02 Å, facing 1 O at 1.96 Å (N–H···O 160°)", "H7": "1 O at 0.97 Å, facing 1 O at 2.06 Å (O–H···O 132°)", "O1": "2 C at 1.43 Å (112° apart)", "O2": "1 H at 0.97 Å and 1 C at 1.43 Å", "N1": "1 H at 1.02 Å and 2 C at 1.35 and 1.44 Å (C–N–C 123°)", "N2 and N3": "1 C at 1.16 Å"}, "lowest_mixture_of_other_formulas": [{"formula": "C", "share_of_atoms": 0.414}, {"formula": "NH3·H2O", "space_group": "Pbca", "share_of_atoms": 0.4, "formation_energy_eV_per_atom": -0.675}, {"formula": "NH3", "space_group": "P2_13", "share_of_atoms": 0.114, "formation_energy_eV_per_atom": -0.365, "structure_is_from": "the Materials Project"}, {"formula": "CH4", "space_group": "I-43m", "share_of_atoms": 0.071, "formation_energy_eV_per_atom": -0.258, "structure_is_from": "the Materials Project"}], "energy_above_that_mixture_meV_per_atom": 257}, "measured": ["Measured at 100 K: a = 6.896 Å, b = 8.029 Å, c = 12.344 Å, α = 89.21°, β = 83.73° and γ = 73.49° (Blackburn et al., Journal of the American Chemical Society, 2014; COD 4123057). The relaxed volume is 5.0% smaller. In the measured cell, the relaxed fractional coordinates put every atom but H within 0.13 Å of its measured place, and every H within 0.25 Å. A measured place of H is often rough, above all where it was found with X-rays, which hardly see H and put it too near the atom that it is bonded to.", "Measured: volume 9.46 Å³/atom (120 K, diffraction)."], "structure": {"cell": {"a": 6.784, "b": 7.809, "c": 12.183, "alpha": 89.71, "beta": 83.68, "gamma": 74.69}, "sites": [["C", "2i", 0.0174, 0.0101, 0.4418], ["C", "2i", 0.032, 0.6349, 0.8865], ["C", "2i", 0.0446, 0.8142, 0.6021], ["C", "2i", 0.0773, 0.6198, 0.7622], ["C", "2i", 0.1116, 0.8603, 0.3723], ["C", "2i", 0.1357, 0.6694, 0.5298], ["C", "2i", 0.1673, 0.6937, 0.4166], ["C", "2i", 0.2379, 0.6863, 0.0211], ["C", "2i", 0.3135, 0.0491, 0.8031], ["C", "2i", 0.3537, 0.8121, 0.0566], ["C", "2i", 0.4011, 0.1378, 0.5761], ["C", "2i", 0.4371, 0.1767, 0.468], ["C", "2i", 0.4249, 0.9184, 0.724], ["C", "2i", 0.4623, 0.9593, 0.6123], ["C", "2i", 0.4942, 0.2538, 0.2384], ["H", "2i", -0.0054, 0.5288, 0.7326], ["H", "2i", 0.0631, 0.1053, 0.2366], ["H", "2i", 0.0921, 0.5025, 0.9181], ["H", "2i", 0.134, 0.3219, 0.0885], ["H", "2i", 0.1394, 0.8725, 0.2837], ["H", "2i", 0.1312, 0.6644, 0.0904], ["H", "2i", 0.1329, 0.0343, 0.0519], ["H", "2i", 0.1788, 0.5371, 0.5621], ["H", "2i", 0.2391, 0.5805, 0.3616], ["H", "2i", 0.2423, 0.5602, 0.74], ["H", "2i", 0.3473, 0.5588, -0.0046], ["H", "2i", 0.3247, 0.2425, 0.6365], ["H", "2i", 0.3907, 0.3128, 0.4417], ["H", "2i", 0.447, 0.7476, 0.1201], ["H", "2i", 0.458, 0.8397, 0.9875], ["O", "2i", 0.1283, 0.7573, 0.9306], ["O", "2i", 0.2235, 0.9743, 0.1048], ["N", "2i", 0.0164, 0.7912, 0.7123], ["N", "2i", 0.2223, 0.16, 0.8663], ["N", "2i", 0.4228, 0.3973, 0.2107]], "relaxed_in": "r²SCAN+rVV10", "before_relaxation": {"source": "a measured one from the Crystallography Open Database", "space_group": "P-1", "cell": {"a": 6.896, "b": 8.029, "c": 12.344, "alpha": 89.21, "beta": 83.73, "gamma": 73.49}, "sites": [["C", "2i", 0.0142, 0.0094, 0.4425], ["C", "2i", 0.0376, 0.6417, 0.8848], ["C", "2i", 0.0447, 0.8187, 0.6024], ["C", "2i", 0.0803, 0.6295, 0.7621], ["C", "2i", 0.0996, 0.8597, 0.3741], ["C", "2i", 0.1276, 0.6765, 0.532], ["C", "2i", 0.1536, 0.6985, 0.4191], ["C", "2i", 0.2335, 0.6833, 0.023], ["C", "2i", 0.3288, 0.0452, 0.8003], ["C", "2i", 0.3508, 0.7997, 0.0597], ["C", "2i", 0.3982, 0.1348, 0.5754], ["C", "2i", 0.426, 0.1745, 0.4698], ["C", "2i", 0.4404, 0.917, 0.7194], ["C", "2i", 0.4703, 0.9581, 0.6115], ["C", "2i", 0.4778, 0.2557, 0.2427], ["H", "2i", 0.0047, 0.5547, 0.7335], ["H", "2i", 0.046, 0.115, 0.2463], ["H", "2i", 0.0847, 0.5244, 0.9156], ["H", "2i", 0.1109, 0.3132, 0.0943], ["H", "2i", 0.119, 0.8715, 0.2973], ["H", "2i", 0.1286, 0.6732, 0.0822], ["H", "2i", 0.155, 0.017, 0.0558], ["H", "2i", 0.1671, 0.5629, 0.5608], ["H", "2i", 0.2101, 0.5993, 0.3727], ["H", "2i", 0.2273, 0.5744, 0.7417], ["H", "2i", 0.3265, 0.5658, 0.0055], ["H", "2i", 0.33, 0.2245, 0.6272], ["H", "2i", 0.3767, 0.2916, 0.4481], ["H", "2i", 0.4365, 0.7393, 0.1157], ["H", "2i", 0.4425, 0.8208, 0.9969], ["O", "2i", 0.1387, 0.754, 0.9289], ["O", "2i", 0.2247, 0.9627, 0.1036], ["N", "2i", 0.0215, 0.7987, 0.7129], ["N", "2i", 0.2393, 0.1505, 0.8633], ["N", "2i", 0.4092, 0.3947, 0.2139]]}}, "notes_on_the_results": {"notes": ["DFT reaches this structure both by itself and after a learned potential has taken the relaxation's first steps. No distortion of lower symmetry was looked for, except any that an order of spins or orbitals brings, so the crystal may be unstable against one.", "With a gap as narrow as this crystal's, r²SCAN+rVV10 can put the wrong valley lowest, as it does in Ge.", "Its volume ends 5% smaller than in the measured structure from which it began. The calculation leaves out thermal and zero-point expansion.", "The strongest bonds, judged by their lengths, form separate C₁₈H₂₆O₄N₂ and C₁₂H₄N₄ groups, and the shortest contact between those is H–O at 1.96 Å. That joins two of one kind of part, and not parts of different kinds. Between atoms other than H it is O–O at 2.80 Å.", "No moments survive from a start with parallel spins.", "The band gap is indirect, from the zone-boundary point k = (0, 0.5, −0.5) to the zone-boundary point k = (0.5, 0, 0). The least direct gap lies at the zone-boundary point k = (0, 0.5, 0). Here k is in the reciprocal axes of the conventional cell.", "In r²SCAN+rVV10, a gap as narrow as this crystal's is often half the real one, or less."]}, "run_times": {"relaxation_and_ground_state": ["The learned potential PET-MAD, first guess at the structure, which DFT may not use (70 atoms): 44 s on 4 vCPUs (Intel Xeon).", "r²SCAN+rVV10 single point, 4 runs (70 atoms): from 7 s (24 k-points, light settings) to 37 s (24 k-points, spin-polarised, light settings) on 16 vCPUs, summing to 86 s.", "r²SCAN+rVV10 relaxation, 5 runs (70 atoms): from 11 s (32 k-points, 2 steps) to 4.2 min (64 k-points, spin-polarised, 21 steps) on 16 vCPUs (AMD EPYC), summing to 8.9 min.", "r²SCAN+rVV10 single point with band energies, 2 runs (70 atoms, 40 k-points): 27 s (bands at 129 k-points) and 77 s (bands at 66 k-points) on 16 vCPUs.", "Together these used 3.3 vCPU-hours."]}}